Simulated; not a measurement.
{"formula": "WTe2", "space_group": "Pmn2_1", "property": "relaxed structure and ground state", "method": {"name": "r²SCAN+D4", "program": "dft", "in_general": "The crystal is relaxed with density functional theory in a plane-wave PAW code, using r²SCAN+D4, with spin. That is r²SCAN, a meta-GGA functional, with the D4 correction for dispersion forces. DFT starts from a learned potential's guess (PET-MAD or PET-OMat) where that lies near the starting structure, and from the starting structure too where the guess goes far. A few collinear magnetic orders are tried wherever a moment survives, and the relaxation keeps the starting symmetry unless such an order lowers it. All this is at 0 K, for perfectly ordered crystals, without zero-point energy, spin–orbit coupling or a Hubbard U. D4 adds an attraction between pairs of atoms, whose strength goes by their elements, their numbers of neighbours and their estimated charges, and a term for triples. For many elements the pairs' strength can change abruptly with the number of neighbours, which put steps of up to 40 meV per atom in the energies of their measured crystals as we scaled the cells. Such steps turned up with Be, Na, Mg, K, Ca, Cr, Mn, Fe, Co, Ni, Rb, Sr, Tc, Ru, Pd, In, Sn, Cs, Ba, Eu, Re, Os, Tl and Pb, though seldom with some of them. Smaller ones, of up to about 7 meV per atom, also turned up with some of the other elements, most often Mo and W."}, "values": {"volume_Å3_per_atom": 26.56, "density_g_per_cm3": 9.15, "formation_energy_eV_per_atom": -0.118, "band_gap_eV": 0.0, "magnetic_order": "none"}, "structure": {"cell": {"a": 3.503, "b": 6.284, "c": 14.476}, "sites": [["W", "2a", 0, 0.0637, 0], ["W", "2a", 0, 0.5807, 0.4854], ["Te", "2a", 0, 0.1848, 0.3922], ["Te", "2a", 0, 0.3217, 0.8493], ["Te", "2a", 0, 0.6677, 0.0932], ["Te", "2a", 0, 0.8384, 0.6361]], "relaxed_in": "r²SCAN+D4", "starting_structure": "a calculated one from the Materials Project", "before_relaxation": {"space_group": "Pmn2_1", "cell": {"a": 3.519, "b": 6.302, "c": 15.006}, "sites": [["W", "2a", 0, 0.044, 0], ["W", "2a", 0, 0.6004, 0.4856], ["Te", "2a", 0, 0.2042, 0.3955], ["Te", "2a", 0, 0.3027, 0.8545], ["Te", "2a", 0, 0.648, 0.0901], ["Te", "2a", 0, 0.8577, 0.6312]]}}, "notes_on_the_results": {"notes": ["Relaxed WTe₂: space group Pmn2_1, 12 atoms in the primitive cell, 26.56 Å³ per atom, 9.15 g/cm³", "Neighbours: W1 has 6 Te at 2.71 to 2.83 Å and 4 W (2 at 2.85 and 2 at 3.50 Å) [WTe₆ octahedron, angles 77 to 117°]. W2 has 6 Te at 2.71 to 2.83 Å and 4 W (2 at 2.85 and 2 at 3.50 Å) [WTe₆ octahedron, angles 77 to 117°]. Te1 has 3 W (2 at 2.82 and 1 at 2.83 Å). Te2 has 3 W (2 at 2.71 and 1 at 2.72 Å). Te3 has 3 W (2 at 2.82 and 1 at 2.83 Å). Te4 has 3 W (2 at 2.71 and 1 at 2.72 Å).", "The strongest bonds, judged by their lengths, form layers, and the shortest contact between those is Te–Te at 4.10 Å.", "Formation energy: −0.118 eV per atom, from bcc W (space group Im-3m) and trigonal Te (space group P3_121).", "Magnetism: no moments. No lower state came from starting with parallel spins.", "Band gap (r²SCAN+D4): none, as the valence and conduction bands overlap, by at least 0.14 eV. The density of states at the Fermi level, averaged over about 0.1 eV, is 0.13 per eV per atom."]}, "run_times": {"this_calculation": ["r²SCAN+D4 single point, 4 runs (12 atoms): from 17 s (30 k-points, spin-polarised) to 63 s (108 k-points, spin-polarised, light settings) on 4 vCPUs, summing to 2.2 min.", "r²SCAN+D4 relaxation, 2 runs (12 atoms, 9 steps): 82 s (120 k-points) and 4.5 min (140 k-points) on 4 vCPUs.", "r²SCAN+D4 relaxation (12 atoms, 294 k-points, 2 steps): 15 s on 16 vCPUs (AMD EPYC).", "r²SCAN+D4 single point with band energies, 2 runs (12 atoms, 144 k-points): 47 s (bands at 17 k-points) and 1.9 min (bands at 158 k-points) on 4 vCPUs (Intel Xeon).", "r²SCAN+D4 single point with band energies (12 atoms, 144 k-points, bands at 430 k-points): 33 s on 16 vCPUs (AMD EPYC).", "Together these used 56 vCPU-minutes."]}}